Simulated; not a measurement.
{"formula": "AgCd2GaS4", "space_group": "I-42m", "property": "point defect", "of": {"defect": "interstitial H"}, "method": {"name": "HSE06 supercell at one k-point, with the atoms held where r²SCAN left them after a search in PBEsol, and corrected for its size", "program": "VASP 6.6.1, with our DFT code for the band gap and the permittivities, and pydefect 0.10.1 for the correction", "known_error": "Hydrogen's levels were 0.09 eV from measured ones on average in eight semiconductors."}, "notes": ["Charges from +1 to −1 were calculated, in a supercell of 48 atoms whose images lie 10.7 Å apart. There, at one mean-value k-point, away from Γ, VASP relaxed eleven defect structures with PBEsol, and then, with r²SCAN, the best at each charge that the defect held. A relaxation stops, often at its first step in the second functional, once it is predicted to gain under 4 meV more in the first or 8 meV in the second, and that gain is counted. One that runs out of steps may have up to 50 meV left. The size correction (after Kumagai and Oba) uses a static permittivity of 9.0 to 9.2 by axis.", "Only its likeliest places were calculated, so a lower one may have been missed. Only the nearest neighbours are listed, so longer bonds may be left out.", "The remaining notes are on the crystal's structure and ground state.", "r²SCAN puts Cu's and Ag's filled d levels too high, so such a compound's gap is typically 0.6 to 1.1 eV too narrow, and can close."], "caution": "Some of these results are doubtful; see the notes after them.", "structure": {"cell": {"a": 5.829, "c": 11.036}, "sites": [["Ag", "2a", 0, 0, 0], ["Cd", "4d", 0, 0.5, 0.25], ["Ga", "2b", 0, 0, 0.5], ["S", "8i", 0.2292, 0.2292, 0.3834]], "relaxed_in": "r²SCAN", "starting_structure": "a calculated one from the Alexandria database"}, "values": {"host_band_gap_eV": 2.1, "stable_charges": [1, 0, -1], "transition_levels": [{"charges": "+1/0", "above_valence_band_eV": 2.07, "below_conduction_band_eV": 0.03, "kind": "shallow donor"}, {"charges": "0/-1", "above_valence_band_eV": 2.08, "below_conduction_band_eV": 0.02}]}, "ground_state": {"method": "r²SCAN", "program": "our DFT code", "energy_above_hull_meV_per_atom": 1, "magnetic_order": "none"}, "notes_on_the_results": {"notes": ["VASP then ran HSE06 on three of the defect's structures and on the perfect cell, with the atoms held. Those are the states that were stable in r²SCAN or might become so, and the hybrid hasn't tested any other charge. The valence-band top is the perfect cell's highest level, moved by r²SCAN's step from its k-point to the true top, and the gap of 2.1 eV is HSE06's by our DFT code.", "As the Fermi level rises through the gap, the defect's charge goes from +1 to 0, then −1. (+1/0) is shallow: no deeper state of its electron was found, and a hydrogen-like model with a calculated band mass of 0.18 free-electron masses binds it by roughly 0.029 eV. (0/−1) lies 2.08 eV above the valence-band top and 0.02 eV below the conduction-band bottom.", "Counting from the valence-band top, the study from r²SCAN's energies, in the same gap, has (+1/−1) at 1.93 eV.", "At a charge of +1, it has 1 S at 1.39 Å. At a charge of −1, it has 1 Ga at 1.64 Å.", "A shallow level's depth isn't the hybrid's own, since the model takes its mass and permittivity from the study in r²SCAN. The level (0/−1) lies so near the conduction-band bottom that the charge −1 may not be stable.", "Another form of this crystal is 2 meV per atom lower, so this one may be unstable to a distortion that this supercell can't hold."]}, "run_times": {"this_property": ["Our DFT code, r²SCAN single point (8 atoms, 75 k-points): 6 s on 4 vCPUs (AMD EPYC).", "Our DFT code, HSE06 single point with band energies (8 atoms, 75 k-points, bands at 2 k-points): 48 s on 16 vCPUs (AMD EPYC).", "Our DFT code, r²SCAN single point with band energies (8 atoms, 5×5×5 k-mesh, bands at 4 k-points): 8 s on 4 vCPUs (AMD EPYC).", "Our DFT code, r²SCAN DFPT Γ-point phonons, permittivity and Born charges with their ground state (8 atoms, 147 k-points, further k-points of its own for the field's response): 43 s on 16 vCPUs (AMD EPYC).", "pydefect, finite-size charge corrections, 13 runs: 2 s each on 4 vCPUs (AMD EPYC), summing to 26 s.", "Its runs, timed or not, include those on the perfect crystal, and the semilocal search for the defect's structures."]}}